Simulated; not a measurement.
{"formula": "InSb", "space_group": "F-43m", "property": "the elastic constants, and the bulk, shear and Young's moduli", "method": {"name": "small strains, starting from the crystal as relaxed in r²SCAN+D4", "program": "our DFT code", "run_in": "r²SCAN+D4", "as_run": ["Our DFT code strained the relaxed crystal, in r²SCAN+D4."], "in_general": "The cell is strained slightly along each independent direction, its atoms are relaxed, and the elastic constants are read from the stresses, in the ground state's own method and magnetic order. The moduli are Hill's means for a dense polycrystal at 0 K. They say how a perfect crystal gives at first, and nothing of when it yields or breaks. Our DFT code, VASP or ABINIT gives the forces and stresses, and our own scripts fit the constants to them. Outside our DFT code they also relax the atoms, and they correct VASP's stress for its cutoff."}, "notes": ["Our DFT code strained the relaxed crystal, in r²SCAN+D4."], "structure": {"cell": {"a": 6.532}, "sites": [["In", "4a", 0, 0, 0], ["Sb", "4c", 0.25, 0.25, 0.25]], "relaxed_in": "r²SCAN+D4", "starting_structure": "a measured one from the Crystallography Open Database"}, "values": {"bulk_modulus_in_GPa": 45, "shear_modulus_in_GPa": 23, "Young's_modulus_in_GPa": 58}, "notes_on_the_results": {"notes": ["Elastic constants in GPa (atoms relaxed under strains of about 2%): C₁₁ = 64.9, C₁₂ = 35.0, C₄₄ = 29.9.", "A polycrystal, by Hill's mean: bulk modulus 45.0 GPa, shear modulus 22.7 GPa, Young's modulus 58.2 GPa, Poisson's ratio 0.28.", "A scan of these strained cells with the program dftd4 found no sharp step in D4."]}, "run_times": {"this_calculation": ["Our DFT code, r²SCAN+D4 relaxation in a fixed cell for the elastic constants, 2 runs (2 atoms, 18×18×18 k-mesh, 3 steps): 36 to 40 s each on 16 vCPUs (Intel Xeon).", "Our DFT code, r²SCAN+D4 relaxation in a fixed cell for the elastic constants (2 atoms, 18×18×18 k-mesh, 1 step): 15 s on 4 vCPUs (AMD EPYC).", "dftd4, D4 dispersion coefficients under strain (2 atoms): 1 s on 4 vCPUs (AMD EPYC).", "Together these used 21 vCPU-minutes."]}}